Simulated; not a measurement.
{"formula": "Na2Zn2O3", "space_group": "P2_1/c", "property": "Seebeck coefficient against doping and temperature", "of": {"carriers": "electrons"}, "method": {"name": "Boltzmann equation at a constant relaxation time, on r²SCAN's bands with spin–orbit coupling", "program": "The DFT code and BoltzTraP2 26.3.1", "known_error": "In our only tests with gaps over 1 eV in r²SCAN, on three oxides and TiCoSb, whose gaps reach 2.2 eV, it fell short of all 14 measured coefficients, typically by a third."}, "notes": ["BoltzTraP2 interpolated the bands from 161 k-points that symmetry leaves distinct, and misses further points near the edges by about 1 meV.", "Each mass is that of one parabolic band with as many electrons and the same conductivity or Seebeck coefficient.", "The values without an axis are for grains of all orientations side by side. In so low a symmetry the axes are the conductivity's principal ones, which are found anew at each doping and temperature.", "While one sign of carrier conducts, the coefficient depends on how the relaxation time changes with energy, and not on its length. The second set of values has scattering in proportion to the density of states, which in doped crystals missed measurements by more, nearly always falling short, and sometimes had the wrong sign.", "The highest power factor is sought among the dopings of 10¹⁷ to 10²¹ per cm³ that give the coefficient the carriers' own sign, and leave the Fermi level within 0.5 eV of the gap.", "Doping only moves the Fermi level in the static crystal's bands, which is crude at 10²¹ per cm³. Phonon drag and polarons are left out, and whether the crystal can be so doped or so heated isn't calculated.", "The remaining notes are on the crystal's structure and ground state.", "A real form can lie above another if it is made at high pressure or temperature. DFT can also misrank two forms, as r²SCAN puts rutile above anatase, and hcp Co above bcc.", "The gap of an oxide of Zn, Cd, In or tetravalent Sn in r²SCAN is often half the real one."], "caution": "Some of these results are doubtful; see the notes after them.", "values": {"net_doping_per_cm3": [1e+18, 1e+19, 1e+20, 1e+21], "seebeck_coefficient_microvolt_per_K": {"300 K": [-330, -150, -42, null], "600 K": [-422, -230, -81, null], "900 K": [-477, -282, -116, null]}, "seebeck_coefficient_with_scattering_by_density_of_states_microvolt_per_K": {"300 K": [-279, -109, -21, null], "600 K": [-369, -181, -46, null], "900 K": [-421, -228, -71, null]}, "seebeck_coefficient_by_axis_microvolt_per_K": {"best conducting": {"300 K": [-330, -149, -42, null], "600 K": [-421, -230, -81, null], "900 K": [-476, -282, -116, null]}, "second": {"300 K": [-330, -150, -42, null], "600 K": [-422, -230, -82, null], "900 K": [-477, -283, -116, null]}, "third": {"300 K": [-330, -150, -42, null], "600 K": [-422, -230, -81, null], "900 K": [-477, -282, -116, null]}}, "conductivity_over_relaxation_time_1e18_per_ohm_m_s": {"300 K": [0.097, 0.95, 8.3, null], "600 K": [0.092, 0.91, 8.1, null], "900 K": [0.088, 0.87, 7.9, null]}, "conductivity_over_relaxation_time_by_axis_1e18_per_ohm_m_s": {"best conducting": {"300 K": [0.1, 1.0, 8.7, null], "600 K": [0.098, 0.96, 8.6, null], "900 K": [0.093, 0.91, 8.3, null]}, "second": {"300 K": [0.098, 0.95, 8.4, null], "600 K": [0.093, 0.91, 8.2, null], "900 K": [0.088, 0.87, 8.0, null]}, "third": {"300 K": [0.091, 0.89, 7.8, null], "600 K": [0.087, 0.85, 7.6, null], "900 K": [0.082, 0.81, 7.4, null]}}, "undoped_seebeck_coefficient_microvolt_per_K": {"900 K": -663}, "undoped_seebeck_coefficient_with_scattering_by_density_of_states_microvolt_per_K": {"900 K": -887}, "undoped_seebeck_coefficient_by_axis_microvolt_per_K": {"best conducting": {"900 K": -588}, "second": {"900 K": -646}, "third": {"900 K": -771}}, "undoped_conductivity_over_relaxation_time_1e18_per_ohm_m_s": {"900 K": 0.00036}, "undoped_conductivity_over_relaxation_time_by_axis_1e18_per_ohm_m_s": {"best conducting": {"900 K": 0.0004}, "second": {"900 K": 0.00035}, "third": {"900 K": 0.00033}}, "undoped_carriers_of_each_sign_per_cm3": {"900 K": 3500000000000000.0}, "fermi_level_above_the_conduction_band_bottom_eV": {"300 K": [-0.03, 0.05, 0.25, null], "600 K": [-0.12, 0.01, 0.24, null], "900 K": [-0.24, -0.05, 0.23, null]}, "conductivity_mass_in_electron_masses": {"300 K": [0.29, 0.3, 0.34, null], "600 K": [0.31, 0.31, 0.35, null], "900 K": [0.32, 0.33, 0.36, null]}, "seebeck_mass_in_electron_masses": {"300 K": [0.28, 0.28, 0.3, null], "600 K": [0.29, 0.29, 0.3, null], "900 K": [0.29, 0.29, 0.31, null]}, "highest_power_factor_over_relaxation_time_1e10_W_per_m_K2_s": {"300 K": 2.1, "600 K": 5.9, "900 K": 11}, "doping_at_that_power_factor_per_cm3": {"300 K": 1e+19, "600 K": 4e+19, "900 K": 7e+19}, "seebeck_coefficient_at_that_power_factor_microvolt_per_K": {"300 K": -134, "600 K": -133, "900 K": -134}, "gap_of_these_bands_eV": 1.57}, "structure": {"cell": {"a": 5.782, "b": 5.88, "c": 5.925, "beta": 118.13}, "sites": [["Na", "4e", 0.1383, 0.1565, 0.4037], ["Zn", "4e", 0.3406, 0.6233, 0.5786], ["O", "2a", 0, 0, 0], ["O", "4e", 0.3586, 0.5886, 0.2453]], "relaxed_in": "r²SCAN", "starting_structure": "a calculated one from the Materials Project"}, "ground_state": {"method": "r²SCAN", "program": "dft", "energy_above_hull_meV_per_atom": 6, "magnetic_order": "none"}, "notes_on_the_results": {"notes": ["The bands have a gap of 1.57 eV, against a gap of 1.57 eV without spin–orbit coupling.", "Within 0.3 eV of their bottom, the conduction bands have minima at Γ (one valley).", "The undoped values hang on the gap, and the coefficient above all on the assumption that electrons and holes have the same relaxation time. At 900 K they hold only for a perfect crystal, since a real one's defects can outnumber so few carriers. At 900 K the coefficient can be tens of μV/K off, since the sums count no state over 18 kT from the Fermi level. At 300 and 600 K the gap is too wide for the sums to give them.", "A null Seebeck coefficient at one doping is where the Fermi level would lie over 0.5 eV beyond the gap, which wasn't calculated.", "The remaining notes are on the crystal's structure and ground state.", "The crystal lies 6 meV per atom above another structure of this formula, one from the Materials Project in space group P4_32_12."]}, "run_times": {"this_property": ["r²SCAN+SOC single point with band energies, 3 runs (14 atoms, 60 k-points): from 14 s (bands at 42 k-points) to 28 s (bands at 66 k-points) on 16 vCPUs (Intel Xeon), summing to 61 s.", "BoltzTraP2, band interpolation and Boltzmann transport (14 atoms, 9 bands, 161 irreducible k-points): 6 s on 4 vCPUs (AMD EPYC).", "BoltzTraP2, band interpolation and search for valleys (14 atoms, 9 bands, 161 irreducible k-points): 3 s on 4 vCPUs (AMD EPYC).", "Together these used 17 vCPU-minutes."]}}